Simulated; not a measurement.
{"material": "amorphous Si₆₁N₃₉ at 2.563 g/cm³", "family": "covalent amorphous films", "design": {"base": "Si", "second": "N", "second_percent": 39, "third": null, "third_percent": 0, "fourth": null, "fourth_percent": 0, "packing": 94}, "nominal_atomic_percent": {"N": 39.0, "Si": 61.0}, "method": "One cell of this glass, which learned potentials quenched from the melt and DFT then relaxed. One cell's values scatter about the glass's. Springs hindered gas molecules from forming while it was hot, and where there is Si they also hinder any O from bonding to C or H. The density is an input. So fast a quench leaves far more dangling bonds than a real film has, and the composition may really crystallise or unmix. VASP then calculated the cells in r²SCAN+rVV10 at one k-point, without spin. A cell counts as relaxed if no force is over 0.15 eV/Å. A learned potential proposes how the ions follow a strain or a field, and directions in which it slides are pinned. That can leave one cell's modulus a fifth too high. The moduli are Voigt's averages, an upper bound. Neighbours are counted within 0.4 Å of the sum of their covalent radii but not across four-membered rings, and their means are over the atoms other than hydrogen. The mean bond length averages each kind of bond's median, and leaves out bonds to hydrogen. The formation energy is from the elements' crystals and molecules, whose runs had their own cutoff and k-meshes, with no correction. The electrons' responses are plain r²SCAN's. The spectrum is of independent electrons on a finer mesh, with the empty bands raised by HSE06's shift. The index is at 633 nm, from ε∞ in a finite field, with that spectrum's dispersion. A defect's absorption can pull a cell's index below √ε∞.", "check_against_measurements": {"summary": "Against measurements on deposited films, at their measured densities, this method's mean error, and its root-mean-square error in a change, were: Young's modulus 15% high and 31% (9 cases, and 4 with no value); index 31% high and 76% (10 cases, and 7 with no value); dielectric constant κ 4% low and 23% (13 cases, and 1 with no value). Over amorphous materials of all sorts, they were 1% high and 2% for 50 bond lengths, and 1% high and 13% for 53 coordination numbers. The index did no better than predicting no change. No formation energy or thermal conductivity was compared.", "properties": {"Young's modulus": {"bar": "missed, with an error in a change of 31%, against a bar of 22% and 143% for predicting no change", "least_change_taken_as_resolved": "37%"}, "dielectric constant κ": {"bar": "missed, with an error in a change of 23%, against a bar of 15% and 40% for predicting no change", "least_change_taken_as_resolved": "27%"}, "mean bond length": {"bar": "missed, with an error in a change of 2.7% among films, against a bar of 2% and 22% for predicting no change", "least_change_taken_as_resolved": "4%"}, "mean coordination number": {"bar": "missed, with an error in a change of 13% (15% among films), against a bar of 10% and 69% for predicting no change", "least_change_taken_as_resolved": "17%"}}, "failed": {"refractive index": "an error in a change of 76%, against a bar of 3.5% and 18% for predicting no change"}}, "atoms_in_the_cell": {"N": 40, "Si": 62}, "density_g_per_cm3": 2.563, "youngs_modulus_gpa": 177.913, "mean_coordination": 3.51, "mean_bond_length_angstrom": 1.963, "formation_energy_ev_per_atom": -0.606, "pressure_gpa": -4.225, "static_dielectric_constant": 11.609, "refractive_index": 3.24, "bulk_modulus_gpa": 101.044, "shear_modulus_gpa": 73.728, "electronic_dielectric_constant": 7.946, "hse06_gap_between_levels_at_gamma_ev": 1.491, "failures": [], "structure_from_the_learned_potential": {"cubic_cell_side_angstrom": 11.425, "positions_angstrom": {"N": [[8.378, 2.967, 8.155], [10.873, 6.322, 5.476], [5.93, 1.646, 8.324], [7.475, 10.662, 7.99], [8.06, 7.104, 0.827], [10.912, 2.274, 7.101], [8.474, 8.213, 9.765], [7.786, 4.335, 1.101], [6.077, 4.399, 7.973], [7.531, 2.886, 3.509], [3.439, 2.785, 4.412], [7.956, 5.758, 3.383], [8.495, 5.955, 8.149], [1.182, 3.95, 5.876], [5.632, 0.946, 3.437], [11.222, 2.929, 10.055], [8.05, 0.823, 10.039], [3.382, 5.518, 5.425], [8.373, 10.195, 0.615], [9.713, 5.261, 10.629], [6.782, 6.003, 10.161], [7.434, 1.518, 1.154], [9.289, 8.571, 7.091], [8.544, 1.485, 5.735], [10.537, 10.888, 5.082], [10.979, 4.792, 8.014], [5.873, 2.606, 5.721], [10.217, 6.976, 2.592], [8.072, 8.755, 2.951], [7.646, 10.015, 5.352], [3.6, 3.157, 7.188], [10.939, 7.351, 8.979], [7.955, 4.441, 5.833], [6.673, 3.277, 10.385], [8.42, 0.092, 3.243], [10.147, 10.264, 9.112], [10.674, 9.709, 2.499], [1.563, 6.349, 7.282], [3.739, 7.84, 7.427], [6.607, 8.101, 7.629]], "Si": [[0.225, 3.241, 8.383], [2.744, 8.921, 8.439], [4.354, 2.619, 0.92], [2.588, 2.94, 8.628], [7.238, 1.329, 2.835], [0.784, 0.247, 5.227], [8.096, 5.616, 11.364], [5.927, 0.017, 7.847], [4.373, 10.884, 6.228], [7.798, 4.491, 7.549], [1.787, 8.594, 4.65], [0.092, 10.775, 10.012], [10.867, 9.274, 4.402], [1.5, 7.448, 0.774], [1.915, 6.964, 3.013], [4.951, 10.8, 2.885], [5.16, 8.354, 6.65], [4.769, 1.626, 4.791], [2.23, 0.647, 9.136], [8.755, 8.513, 0.044], [7.727, 9.303, 6.947], [1.728, 5.693, 10.642], [8.488, 7.125, 2.493], [10.626, 3.759, 3.508], [1.598, 9.655, 0.043], [7.504, 2.86, 5.221], [0.858, 10.685, 2.022], [7.302, 2.186, 9.276], [1.251, 7.109, 8.816], [9.638, 7.585, 5.632], [1.366, 1.368, 1.295], [5.814, 4.635, 9.69], [4.979, 0.021, 0.461], [0.134, 2.581, 5.483], [7.731, 6.06, 5.076], [7.4, 7.113, 8.917], [6.712, 3.039, 0.647], [0.807, 3.507, 1.882], [3.839, 5.841, 3.724], [9.307, 1.753, 7.305], [0.424, 1.452, 10.693], [3.473, 10.441, 10.282], [3.579, 4.107, 10.504], [6.731, 9.234, 3.983], [2.497, 10.605, 3.714], [10.021, 5.822, 8.993], [2.775, 6.952, 6.261], [0.366, 5.362, 6.588], [2.916, 3.859, 5.732], [2.152, 10.864, 7.119], [9.833, 8.614, 8.716], [7.382, 0.15, 0.072], [11.221, 6.016, 3.717], [3.258, 3.607, 2.804], [8.891, 10.143, 2.286], [5.312, 2.972, 7.305], [5.673, 7.226, 4.665], [8.822, 11.359, 4.945], [10.779, 8.136, 1.386], [11.221, 4.362, 11.134], [8.861, 11.413, 8.749], [8.374, 4.202, 2.733]]}}, "structure_relaxed_by_dft": {"cubic_cell_side_angstrom": 11.425, "positions_angstrom": {"N": [[8.38, 2.953, 8.166], [10.861, 6.31, 5.461], [5.895, 1.675, 8.342], [7.39, 10.646, 8.04], [8.079, 7.078, 0.837], [10.922, 2.258, 7.113], [8.476, 8.187, 9.781], [7.79, 4.315, 1.116], [6.094, 4.401, 7.985], [7.545, 2.884, 3.523], [3.45, 2.822, 4.392], [7.958, 5.746, 3.39], [8.504, 5.952, 8.158], [1.173, 3.96, 5.863], [5.619, 0.951, 3.43], [11.286, 2.854, 10.048], [8.023, 0.827, 10.052], [3.328, 5.572, 5.388], [8.363, 10.182, 0.626], [9.719, 5.211, 10.623], [6.787, 5.997, 10.17], [7.449, 1.526, 1.166], [9.27, 8.596, 7.1], [8.57, 1.492, 5.737], [10.535, 10.885, 5.071], [10.981, 4.778, 8.015], [5.881, 2.606, 5.718], [10.234, 6.988, 2.611], [8.068, 8.736, 2.97], [7.64, 10.013, 5.356], [3.626, 3.242, 7.145], [10.932, 7.348, 8.976], [7.964, 4.443, 5.849], [6.673, 3.293, 10.403], [8.396, 0.078, 3.251], [10.092, 10.264, 9.178], [10.646, 9.691, 2.531], [1.533, 6.384, 7.28], [3.695, 7.874, 7.409], [6.589, 8.079, 7.625]], "Si": [[0.252, 3.234, 8.38], [2.725, 8.962, 8.46], [4.316, 2.579, 0.892], [2.635, 2.999, 8.575], [7.237, 1.332, 2.841], [0.775, 0.254, 5.232], [8.108, 5.585, 11.372], [5.716, 11.375, 8.136], [4.381, 10.965, 6.235], [7.809, 4.479, 7.568], [1.77, 8.58, 4.599], [11.207, 10.647, 10.452], [10.852, 9.266, 4.395], [1.505, 7.471, 0.746], [1.923, 6.95, 2.967], [4.926, 10.814, 2.881], [5.14, 8.338, 6.652], [4.762, 1.631, 4.794], [2.39, 0.775, 9.069], [8.749, 8.496, 0.05], [7.689, 9.338, 6.973], [1.693, 5.682, 10.655], [8.502, 7.111, 2.505], [10.626, 3.747, 3.487], [1.635, 9.671, 11.405], [7.513, 2.857, 5.235], [0.845, 10.682, 1.945], [7.266, 2.192, 9.279], [1.25, 7.114, 8.837], [9.628, 7.589, 5.65], [1.544, 1.347, 1.254], [5.805, 4.639, 9.702], [4.976, 0.006, 0.44], [0.123, 2.583, 5.482], [7.75, 6.049, 5.086], [7.4, 7.101, 8.925], [6.683, 3.035, 0.664], [0.785, 3.425, 1.863], [3.866, 5.869, 3.706], [9.307, 1.739, 7.327], [0.648, 1.359, 10.566], [4.03, 10.653, 9.796], [3.564, 4.126, 10.487], [6.727, 9.227, 3.995], [2.442, 10.615, 3.674], [10.03, 5.809, 9.001], [2.726, 6.994, 6.241], [0.356, 5.368, 6.59], [2.913, 3.903, 5.703], [2.133, 10.916, 7.131], [9.82, 8.616, 8.724], [7.361, 0.148, 0.095], [11.232, 6.011, 3.7], [3.259, 3.614, 2.78], [8.88, 10.133, 2.299], [5.328, 2.97, 7.305], [5.691, 7.202, 4.694], [8.816, 11.359, 4.951], [10.799, 8.152, 1.387], [11.226, 4.287, 11.122], [8.787, 11.39, 8.754], [8.391, 4.19, 2.74]]}}, "run_times": ["melt and quenches on learned NEPs in LAMMPS, and an anneal on PET-MAD-S 1.6, 6 runs (98 to 102 atoms): 2,310 to 4,215 s each on 4 vCPUs (AMD EPYC, Intel Xeon).", "r²SCAN+rVV10 relaxation in VASP, 6 runs (98 to 102 atoms): 343 to 800 s each on 16 vCPUs (AMD EPYC, Intel Xeon).", "r²SCAN response to a field in VASP, 3 runs (98 to 102 atoms): 1,885 to 2,125 s each on 16 vCPUs (AMD EPYC).", "r²SCAN+rVV10 force constants in VASP, 3 runs (98 to 102 atoms): 558 to 956 s each on 16 vCPUs (AMD EPYC).", "r²SCAN+rVV10 elastic constants in VASP, 6 runs (98 to 102 atoms): 581 to 1,146 s each on 16 vCPUs (AMD EPYC, Intel Xeon).", "HSE06 levels in VASP, 4 runs (98 to 102 atoms): 112 to 931 s each on 16 vCPUs (AMD EPYC, Intel Xeon).", "r²SCAN optical spectrum in VASP, 4 runs (98 to 102 atoms): 458 to 707 s each on 16 vCPUs (AMD EPYC, Intel Xeon).", "r²SCAN response to a field in VASP (again, by damped steps, as the Born charges had missed their sum rule) (98 atoms): 3,893 s on 16 vCPUs (AMD EPYC).", "r²SCAN response to a field in VASP, with no result: 92 s on 16 vCPUs (AMD EPYC)."]}